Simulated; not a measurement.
{"formula": "MnTaNbO6", "space_group": "P2_12_12", "property": "effective masses", "method": {"name": "r²SCAN+U without spin–orbit coupling or phonons, as the bare bands' conductivity masses, averaged over each edge's carriers at 300 K", "program": "The DFT code and BoltzTraP2 26.3.1"}, "notes": ["A carrier's mass is the harmonic mean over directions.", "The distance to the next band is the least at one k-point, among the states within 0.1 eV of the edge.", "A density-of-states mass is that of one band with both spins which would hold as many carriers.", "The moments are held in their order, which a real crystal may have lost at 300 K. Another order, even of nearly the same energy, can halve or double a heavy mass.", "Values are capped at 50 mₑ. A heavier mass is only rough, and the interpolation's noise can make it far too light.", "These masses can depend strongly on the U, and with the same U two codes differed by a quarter in one of our tests. Real carriers in such a crystal may hop as small polarons, which are left out.", "Coordinates of k are in the reciprocal axes of the conventional cell.", "The remaining notes are on the crystal's structure and ground state.", "In our tests on oxides of divalent Mn or Ni, the gap in r²SCAN with a U was mostly too narrow, by up to 1.8 eV.", "r²SCAN+U can choose the wrong magnetic order, or give one to a crystal that really has none."], "caution": "Some of these results are doubtful; see the notes after them.", "values": {"electron_mass_mₑ": 12, "electron_masses_by_direction_mₑ": {"along c": 11, "along a": 12, "along b": 13}, "electron_density_of_states_mass_mₑ": 10, "effective_density_of_conduction_states_at_300_K_per_cm3": 8e+20, "conduction_bottom_at": "near k = (0.33, 0, 0)", "distance_to_the_next_conduction_band_of_its_spin_eV": 0.0, "distance_to_the_conduction_bottom_of_the_other_spin_eV": 0.01, "hole_mass_mₑ": 18, "hole_masses_by_direction_mₑ": {"along a": 7.8, "along c": 37, "along b": "over 50"}, "hole_density_of_states_mass_mₑ": 9.7, "effective_density_of_valence_states_at_300_K_per_cm3": 7.5e+20, "valence_top_at": "zone-boundary point k = (0.5, 0.5, 0)", "distance_to_the_next_valence_band_of_its_spin_eV": 0.0, "distance_to_the_valence_top_of_the_other_spin_eV": 0.07}, "structure": {"cell": {"a": 5.086, "b": 14.456, "c": 5.786}, "sites": [["Mn", "2a", 0, 0, 0.069], ["Mn", "2b", 0, 0.5, 0.5806], ["Ta", "4c", 0.0115, 0.3368, 0.0742], ["Nb", "4c", 0.0118, 0.1612, 0.5677], ["O", "4c", 0.1548, 0.4178, 0.8695], ["O", "4c", 0.1542, 0.0815, 0.3647], ["O", "4c", 0.1587, 0.7436, 0.3774], ["O", "4c", 0.1647, 0.7549, 0.8788], ["O", "4c", 0.1903, 0.4008, 0.351], ["O", "4c", 0.19, 0.0991, 0.8469]], "relaxed_in": "r²SCAN+U (U = 1.7 eV on Mn)", "starting_structure": "a calculated one from the Materials Project"}, "ground_state": {"method": "r²SCAN+U", "program": "dft", "energy_above_hull_meV_per_atom": 0, "magnetic_order": "ferrimagnetic"}, "notes_on_the_results": {"notes": ["Holes, whose edge lies at the zone-boundary point k = (0.5, 0.5, 0): 7.78 mₑ along a, 37.1 along c and 83 along b, with a harmonic mean of 17.9. Their density-of-states mass, that of one band with both spins which would hold as many carriers as all their valleys do, is 9.65 mₑ. Two bands of one spin meet at the edge, to within 5 meV. The other spin's edge lies about 0.07 eV lower.", "The remaining notes are on the crystal's structure and ground state.", "Its opposed Mn moments are equal, as in an antiferromagnet, and it counts as ferrimagnetic only because no symmetry relates their sites."], "on_the_method": {"known_error": "We have no test on magnets or on bands as narrow as its electrons' and holes', whose masses depend strongly on the functional and the U, and whose real carriers often hop as small polarons."}}, "run_times": {"this_property": ["r²SCAN+U single point with band energies, 6 runs (36 atoms, 100 k-points, spin-polarised): from 37 s (bands at 1 k-point) to 5.7 min (bands at 320 k-points) on 16 vCPUs (AMD EPYC), summing to 17 min.", "BoltzTraP2, band interpolation and Boltzmann transport (36 atoms, 20 bands, 172 irreducible k-points): 5 s on 4 vCPUs (AMD EPYC).", "Together these used 4.4 vCPU-hours."]}}